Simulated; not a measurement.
{"formula": "MgRh4Zn7", "space_group": "P-1", "property": "electric field gradients and quadrupole couplings", "method": {"name": "r²SCAN", "program": "dft", "known_error": "In our tests on 74 crystals, 83 quadrupole couplings of various elements lay typically 10% from the measured ones, and within 25% four times in five, though small ones can be far off."}, "notes": ["The gradients are for atoms at rest. Vzz is the tensor's principal value of largest size. A coupling is the size of eQVzz/h, for the isotope's tabulated quadrupole moment Q (Stone, IAEA, INDC(NDS)-0833, 2021). A site's number counts its element's sites in the structure's order."], "caution": "Some of these results are doubtful; see the notes after them.", "structure": {"cell": {"a": 5.212, "b": 5.745, "c": 6.27, "alpha": 74.95, "beta": 80.86, "gamma": 67.96}, "sites": [["Mg", "1a", 0, 0, 0], ["Rh", "2i", 0.1821, 0.3417, 0.6925], ["Rh", "2i", 0.3875, 0.8156, 0.6835], ["Zn", "1d", 0.5, 0, 0], ["Zn", "2i", 0.1132, 0.1705, 0.3664], ["Zn", "2i", 0.2503, 0.4909, 0.0188], ["Zn", "2i", 0.3158, 0.6547, 0.3527]], "relaxed_in": "r²SCAN", "starting_structure": "a calculated one from the Alexandria database"}, "values": {"sites": {"Mg": {"Vzz_1e21_V_per_m2": -2.75, "asymmetry": 0.83, "isotope": "25Mg", "quadrupole_coupling_size_MHz": 13.3, "highest_NQR_line_MHz": 3.61}, "Rh1": {"Vzz_1e21_V_per_m2": -2.05, "asymmetry": 0.07}, "Rh2": {"Vzz_1e21_V_per_m2": 2.13, "asymmetry": 0.18}, "Zn1": {"Vzz_1e21_V_per_m2": 8.85, "asymmetry": 0.87, "Vzz_axis": "at 35° to its shortest bond (to Mg)", "isotope": "67Zn", "quadrupole_coupling_size_MHz": 26.1, "highest_NQR_line_MHz": 7.05}, "Zn2": {"Vzz_1e21_V_per_m2": -3.71, "asymmetry": 0.84, "Vzz_axis": "at 33° to its shortest bond (to Rh)", "isotope": "67Zn", "quadrupole_coupling_size_MHz": 10.9, "highest_NQR_line_MHz": 2.97}, "Zn3": {"Vzz_1e21_V_per_m2": -4.15, "asymmetry": 0.08, "Vzz_axis": "at 35° to its shortest bond (to Rh)", "isotope": "67Zn", "quadrupole_coupling_size_MHz": 12.3, "highest_NQR_line_MHz": 3.67}, "Zn4": {"Vzz_1e21_V_per_m2": -3.16, "asymmetry": 0.8, "Vzz_axis": "towards a neighbouring Rh", "isotope": "67Zn", "quadrupole_coupling_size_MHz": 9.32, "highest_NQR_line_MHz": 2.55}}}, "ground_state": {"method": "r²SCAN", "program": "dft", "energy_above_hull_meV_per_atom": 104, "magnetic_order": "none"}, "notes_on_the_results": {"notes": ["At Mg, Rh1 and Rh2, a coarser mesh of k-points may change the gradient by up to a quarter, or by 0.04 × 10²¹ V/m² where it is small.", "Where the asymmetry is near 1, Vzz's sign and axis say little."]}, "run_times": {"this_property": ["r²SCAN single point with electric field gradients, 2 runs (12 atoms): 14 s (560 k-points) and 27 s (1,210 k-points) on 16 vCPUs (AMD EPYC)."]}}